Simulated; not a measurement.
{"material": "amorphous Ta₆₇Ge₃₃ oxide", "nominal_atomic_percent": {"Ge": 9.9, "O": 70.01, "Ta": 20.09}, "how_its_cells_were_made": "The learned potential PET-MAD-S 1.6 cooled 6 melts of about 100 atoms (starting temperature 4100 to 4400 K) at 91 to 97 K/ps, with its pressure corrected to DFT's, to 45% of their starting temperature, and then to 300 K in a few ps. VASP, in r²SCAN+rVV10 without spin, then relaxed each glass's atoms and volume at 0 K. Springs kept the hot anions from pairing. So fast a quench leaves more disorder than a real glass has, and the composition may really crystallise or unmix.", "cell": "Number 6 of 6. One cell's values scatter about the glass's.", "atoms_in_the_cell": {"Ge": 9, "O": 68, "Ta": 20}, "structure": {"method": "A learned potential's quench, last relaxed in r²SCAN+rVV10 by our DFT code.", "cubic_cell_side_angstrom": 10.989, "positions_angstrom": {"Ge": [[6.86, 7.26, 0.62], [7.57, 6.25, 8.9], [3.79, 8.65, 1.46], [3.06, 5.41, 7.6], [2.03, 3.16, 1.73], [8.83, 7.28, 3.04], [0.45, 0.72, 6.85], [6.65, 2.15, 0.99], [1.82, 6.04, 0.87]], "O": [[9.28, 10.13, 1.39], [2.56, 10.13, 2.05], [9.23, 3.05, 4.69], [1.67, 1.41, 9.81], [4.11, 9.81, 0.2], [5.34, 2.25, 8.17], [7.82, 0.99, 6.53], [0.75, 0.14, 0.61], [6.87, 4.98, 7.95], [6.81, 0.51, 0.53], [0.45, 8.53, 0.95], [7.96, 5.77, 5.71], [10.45, 0.82, 2.96], [1.06, 7.3, 4.9], [0.42, 2.79, 1.17], [2.54, 1.1, 4.55], [2.98, 7.32, 0.67], [2.11, 3.63, 3.41], [7.1, 8.82, 10.92], [4.23, 3.07, 4.81], [9.23, 8.1, 5.73], [2.81, 4.9, 5.9], [7.28, 7.64, 3.81], [0.52, 4.57, 5.03], [8.11, 2.46, 1.97], [5.5, 7.1, 5.5], [0.63, 6.27, 10.61], [5.0, 10.95, 3.94], [0.6, 2.21, 5.97], [10.64, 3.56, 9.72], [6.1, 5.15, 3.4], [10.91, 7.18, 8.47], [9.28, 1.09, 10.45], [9.96, 4.78, 7.17], [10.42, 1.13, 8.22], [0.84, 8.87, 6.85], [1.08, 6.05, 2.44], [7.75, 2.78, 8.84], [4.09, 8.56, 3.23], [2.97, 2.45, 7.06], [7.61, 10.74, 8.97], [6.18, 3.41, 10.87], [9.73, 9.32, 9.9], [3.18, 7.17, 7.59], [10.43, 10.74, 5.8], [2.02, 0.11, 7.39], [6.85, 2.22, 4.51], [1.03, 9.78, 3.87], [4.3, 4.71, 8.59], [4.1, 9.98, 8.13], [7.92, 0.06, 3.87], [5.47, 7.42, 1.66], [6.78, 9.47, 5.82], [3.14, 9.41, 5.61], [5.34, 2.45, 2.14], [2.63, 4.49, 0.75], [9.6, 5.86, 3.7], [9.05, 5.84, 9.65], [1.56, 4.94, 8.32], [2.98, 1.72, 1.38], [1.76, 9.18, 9.37], [3.6, 6.03, 3.67], [6.43, 6.23, 10.27], [7.42, 7.64, 7.88], [5.02, 0.62, 6.43], [8.37, 6.85, 1.4], [10.0, 8.58, 3.31], [4.02, 0.95, 9.86]], "Ta": [[7.37, 7.62, 5.99], [3.17, 10.4, 4.03], [0.1, 10.0, 2.1], [2.26, 2.91, 5.38], [1.75, 5.78, 4.18], [6.44, 0.22, 5.27], [3.88, 0.95, 7.94], [8.21, 10.32, 10.82], [5.26, 6.89, 3.67], [10.74, 5.26, 8.81], [2.76, 0.3, 0.17], [2.66, 8.99, 7.5], [5.92, 3.73, 9.01], [0.25, 8.26, 9.98], [9.55, 4.78, 5.29], [8.86, 1.58, 3.47], [10.87, 8.92, 5.26], [5.62, 3.34, 3.74], [0.01, 1.9, 10.5], [8.45, 1.21, 8.25]]}}, "density": {"method": "The volume that VASP's r²SCAN+rVV10 gave after the learned potential's quench.", "known_error": "It was 4% from the measured density (root mean square) in 45 oxide glasses and dense films.", "g_per_cm3": 6.71}, "thermal_conductivity": {"method": "Calculated by the harmonic theory of Allen and Feldman, in r²SCAN+rVV10 without spin, by our plane-wave PAW DFT code. That relaxed the cell's atoms again at its volume, to 0.003 eV/Å, and found its force constants by perturbation theory, at 500 eV and Γ. They were interpolated to 4×4×4 wavevectors, with the long-ranged forces of the Born charges. A mode's diffusivity sums its couplings to the others by the heat flux, and we gave that sum's delta function a Gaussian's standard deviation of 1.1 meV, which is four spacings of the lower half of the modes. The modes have Bose–Einstein statistics, and the structure is frozen at every temperature. Anharmonicity, the long free paths of sound waves, any electrons' heat and a film's interfaces are left out.", "known_error": "It usually reads low, and it failed its check on films. For about 55 bulk oxide glasses at room temperature, it gave a median 0.8 of the measured value, and 0.65 to 1.1 for eight in ten. About a quarter of those were measured as diffusivities, which we multiplied by our own heat capacities. For 19 oxide and nitride films the median was 0.8 too, but that range was 0.5 to 1.6, and it predicted the changes between one laboratory's films no better than assuming none. In–Zn and In–Ga–Zn oxides read 0.45 to 0.75, and no oxide of Hf or Zr could be checked. Other temperatures are nearly unchecked, and the cold values can be much lower still, as Si₃N₄'s was at 100 K.", "at_300_k_w_per_m_k": 0.688, "along_x_y_and_z_at_300_k_w_per_m_k": [0.649, 0.743, 0.672], "by_temperature_w_per_m_k": {"100 K": 0.39, "150 K": 0.509, "200 K": 0.589, "250 K": 0.646, "300 K": 0.688, "400 K": 0.744, "500 K": 0.778, "600 K": 0.799}}, "dielectric_response": {"method": "Perturbation theory in r²SCAN+rVV10 by our DFT code, on a shifted 2×2×2 mesh, with the ions' part from the harmonic modes at Γ. One soft mode can dominate that part in a cell.", "known_error": "These weren't themselves checked against measurements. In 356 oxide cells both constants were a median 2% above those of a method in VASP, whose static constant erred by about 25% against measured oxides. That one was 1.6 to 1.8 times too high for five of nine films with much La or Zr, and only 0.4 to 0.6 of the four highest measured constants, those of Nb₂O₅, SrTa₂O₆, LaLuO₃ and a bismuth borate.", "electronic_dielectric_constant": 3.97, "static_dielectric_constant": 17.2, "mean_born_charges_e": {"Ge": 3.82, "O": -2.32, "Ta": 6.16}}, "run_times": ["r²SCAN+rVV10 relaxation, perturbation theory with a field and Allen–Feldman sums in our DFT code (97 atoms): 587 s on 16 vCPUs (AMD EPYC)."]}